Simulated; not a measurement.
{"formula": "CdIn2GeAs4", "space_group": "I-42m", "property": "Seebeck coefficient against doping and temperature", "of": {"carriers": "holes"}, "method": {"name": "Boltzmann equation at a constant relaxation time, on HSE06's bands with spin–orbit coupling, as our own script fitted them to its levels and r²SCAN's", "program": "The DFT code and BoltzTraP2 26.3.1", "known_error": "In our tests on five undoped semimetals at 300 K, it had the wrong sign in two, and missed the measured coefficients by 8 to 79 μV/K, while it gave another, Fe₂VAl, a false gap of about 1 eV. In later tests with the DFT code on ScAs and WSi₂, whose bands overlap by over 1 eV, it had the right signs, and missed their small coefficients by up to 7 μV/K. In our tests on 16 doped crystals with gaps under 1 eV in r²SCAN, it missed 66 measured coefficients by 20 μV/K in the median, and nine in ten by under 70."}, "notes": ["BoltzTraP2 interpolated the bands from 121 k-points that symmetry leaves distinct, and misses further points near the edges by about 2 meV.", "Each mass is that of one parabolic band with as many holes and the same conductivity or Seebeck coefficient. Those are of the holes alone, and count the undoped crystal's own among them.", "The values without an axis are for grains of all orientations side by side.", "While one sign of carrier conducts, the coefficient depends on how the relaxation time changes with energy, and not on its length. The second set of values has scattering in proportion to the density of states, which in doped crystals missed measurements by more, nearly always falling short, and sometimes had the wrong sign.", "Doping only moves the Fermi level in the static crystal's bands, which is crude at 10²¹ per cm³. Phonon drag and polarons are left out, and whether the crystal can be so doped or so heated isn't calculated."], "caution": "Some of these results are doubtful; see the notes after them.", "structure": {"cell": {"a": 6.024, "c": 11.69}, "sites": [["Cd", "2a", 0, 0, 0], ["In", "4d", 0, 0.5, 0.25], ["Ge", "2b", 0, 0, 0.5], ["As", "8i", 0.235, 0.235, 0.3811]], "relaxed_in": "r²SCAN+rVV10", "starting_structure": "a calculated one from the Alexandria database"}, "values": {"net_doping_per_cm3": [1e+18, 1e+19, 1e+20, 1e+21], "seebeck_coefficient_microvolt_per_K": {"300 K": [388, 217, 96, 38], "600 K": [502, 341, 176, 73], "900 K": [17, 398, 238, 104]}, "seebeck_coefficient_with_scattering_by_density_of_states_microvolt_per_K": {"300 K": [252, 99, 41, 11], "600 K": [-147, 203, 87, 23], "900 K": [-279, -152, 120, 37]}, "seebeck_coefficient_by_axis_microvolt_per_K": {"a": {"300 K": [418, 235, 95, 38], "600 K": [509, 346, 175, 74], "900 K": [15, 399, 237, 104]}, "c": {"300 K": [351, 191, 99, 37], "600 K": [491, 332, 178, 73], "900 K": [20, 396, 239, 105]}}, "conductivity_over_relaxation_time_1e18_per_ohm_m_s": {"300 K": [0.083, 0.74, 6.0, 47], "600 K": [0.065, 0.62, 5.7, 46], "900 K": [0.17, 0.57, 5.3, 44]}, "conductivity_over_relaxation_time_by_axis_1e18_per_ohm_m_s": {"a": {"300 K": [0.068, 0.67, 5.9, 45], "600 K": [0.062, 0.59, 5.5, 44], "900 K": [0.17, 0.55, 5.1, 43]}, "c": {"300 K": [0.11, 0.88, 6.1, 51], "600 K": [0.073, 0.68, 6.0, 50], "900 K": [0.18, 0.62, 5.7, 48]}}, "undoped_seebeck_coefficient_microvolt_per_K": {"300 K": -587, "600 K": -298, "900 K": -195}, "undoped_seebeck_coefficient_with_scattering_by_density_of_states_microvolt_per_K": {"300 K": -727, "600 K": -344, "900 K": -217}, "undoped_seebeck_coefficient_by_axis_microvolt_per_K": {"a": {"300 K": -614, "600 K": -300, "900 K": -197}, "c": {"300 K": -542, "600 K": -294, "900 K": -192}}, "undoped_conductivity_over_relaxation_time_1e18_per_ohm_m_s": {"300 K": 0.00015, "600 K": 0.034, "900 K": 0.26}, "undoped_conductivity_over_relaxation_time_by_axis_1e18_per_ohm_m_s": {"a": {"300 K": 0.00014, "600 K": 0.033, "900 K": 0.25}, "c": {"300 K": 0.00017, "600 K": 0.037, "900 K": 0.28}}, "undoped_carriers_of_each_sign_per_cm3": {"300 K": 190000000000000.0, "600 K": 5.3e+16, "900 K": 4.9e+17}, "fermi_level_below_the_valence_band_top_eV": {"300 K": [-0.04, 0.03, 0.14, 0.39], "600 K": [-0.17, -0.04, 0.11, 0.38], "900 K": [-0.31, -0.14, 0.06, 0.36]}, "conductivity_mass_in_electron_masses": {"300 K": [0.34, 0.38, 0.47, 0.6], "600 K": [0.44, 0.45, 0.5, 0.61], "900 K": [0.5, 0.51, 0.53, 0.64]}, "seebeck_mass_in_electron_masses": {"300 K": [0.44, 0.52, 0.74, 1.3], "600 K": [0.68, 0.71, 0.84, 1.3], "900 K": [0.86, 0.87, 0.95, 1.3]}, "highest_power_factor_over_relaxation_time_1e10_W_per_m_K2_s": {"300 K": 6.8, "600 K": 25, "900 K": 48}, "doping_at_that_power_factor_per_cm3": {"300 K": 7e+20, "600 K": 1e+21, "900 K": 9e+20}, "seebeck_coefficient_at_that_power_factor_microvolt_per_K": {"300 K": 44, "600 K": 75, "900 K": 108}, "with_a_coefficient_of_at_least_100_microvolt_per_K": {"highest_power_factor_over_relaxation_time_1e10_W_per_m_K2_s": {"300 K": 5.5, "600 K": 24}, "doping_at_that_power_factor_per_cm3": {"300 K": 9e+19, "600 K": 5e+20}, "seebeck_coefficient_at_that_power_factor_microvolt_per_K": {"300 K": 101, "600 K": 101}}, "gap_of_these_bands_eV": 0.44}, "ground_state": {"method": "r²SCAN+rVV10", "program": "dft", "energy_above_hull_meV_per_atom": 6, "magnetic_order": "none"}, "notes_on_the_results": {"notes": ["The bands are r²SCAN's, corrected by a fit to HSE06's own levels at 37 k-points. Near the edges the fit misses a point that is left out of it by about 3 meV, on average.", "The bands have a gap of 0.44 eV, against a gap of 0.09 eV in r²SCAN with spin–orbit coupling. HSE06 was made self-consistent on a thin k-mesh, which can widen a narrow gap by about 0.05 eV.", "Within 0.3 eV of their top, the valence bands have maxima at Γ (one valley).", "The undoped crystal's own electrons and holes change the coefficient by 10 μV/K or more up to 10¹⁸ per cm³ at 600 K and up to 10¹⁹ at 900 K, and the second set's often at heavier doping and lower temperature too. Those values hang on the gap, and on giving electrons and holes the same relaxation time.", "The undoped values hang on the gap, and the coefficient above all on the assumption that electrons and holes have the same relaxation time. At 300 and 600 K they hold only for a perfect crystal, since a real one's defects can outnumber so few carriers.", "The highest power factor is sought among the dopings of 10¹⁷ to 10²¹ per cm³ that give the coefficient the carriers' own sign, and leave the Fermi level within 0.5 eV of the gap. At 300 and 600 K its coefficient is under 100 μV/K in size, so the carriers' own conduction of heat would leave a poor thermoelectric.", "The remaining notes are on the crystal's structure and ground state.", "In r²SCAN+rVV10, a gap as narrow as this crystal's is often half the real one, or less."]}, "run_times": {"this_property": ["r²SCAN single point, 2 runs (8 atoms): 11 s (75 k-points) and 14 s (200 k-points) on 4 vCPUs (AMD EPYC).", "r²SCAN single point with band energies, 4 runs (8 atoms, 5×5×5 k-mesh): from 9 s (bands at 3 k-points) to 22 s (bands at 70 k-points) on 4 vCPUs (AMD EPYC), summing to 56 s.", "r²SCAN+SOC single point with band energies, 6 runs (8 atoms, 5×5×5 k-mesh): from 12 s (bands at 5 k-points) to 35 s (bands at 78 k-points) on 16 vCPUs (AMD EPYC), summing to 2.0 min.", "Gaussian-process model of a hybrid's correction to the bands, 3 runs: 1 to 2 s each on 4 vCPUs, summing to 5 s.", "HSE06+SOC single point with band energies, 2 runs (8 atoms, 16 k-points, light settings): 3.5 min (bands at 18 k-points) and 4.0 min (bands at 14 k-points) on 16 vCPUs (AMD EPYC).", "BoltzTraP2, band interpolation and Boltzmann transport (8 atoms, 8 bands, 121 irreducible k-points): 9 s on 4 vCPUs (Intel Xeon).", "BoltzTraP2, band interpolation and search for valleys (8 atoms, 8 bands, 121 irreducible k-points): 10 s on 4 vCPUs (Intel Xeon).", "Together these used 2.7 vCPU-hours."]}}